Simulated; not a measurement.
{"molecule": "BBr3(OMe2)", "what": "The cross section and rate for the ionisation of tribromo(dimethyl ether)boron by electrons, with its polarisability, in the gas", "formula": "C2H6BBr3O", "ligands": {"OMe2": "dimethyl ether"}, "about": "Each species is calculated as one molecule in vacuum, in its lowest form found. Molecules are chosen to fill series, and some have never been made.", "series": ["The ions of MBr3(OMe2), in the gas", "The ions of B(OMe2)X3, in the gas", "The ions of BBr3L (L neutral), in the gas"], "method": {"structure": "The lowest form found of the neutral, a singlet, from starts that the learned potential OrbMol-v2 proposed. It was relaxed in ωB97X-D3(BJ), in PySCF.", "cross_section": "The binary-encounter-Bethe (BEB) model of Kim and Rudd (Phys. Rev. A 50, 3954), a formula with no fitted constant, on the binding and kinetic energies of Hartree–Fock orbitals from PySCF 2.15.1. Those are in def2-TZVP. The level with the largest share (94%) of the orbital that ωB97X-D3(BJ)'s ion lacks is moved to ωB97M-V's vertical ionisation energy, as is any that lies above that, and the others keep Hartree–Fock's energies, which are often too deep. The rates depend strongly on those levels, so they're rougher than the peak. It's the total over all the ions that a collision gives, but leaves out excitation followed by autoionisation. Orbitals of like energies are listed together. Atoms beyond Ne have that basis uncontracted, and SBKJC core potentials, after Huo and Kim (Chem. Phys. Lett. 319, 576). Ionisation from those cores is left out.", "on_G₀W₀'s_levels": "The same sum, on ωB97X-D3(BJ)'s orbitals in that basis, with their binding energies from PySCF's G₀W₀ (density-fitted, by analytic continuation), and with no level moved. Each estimates a band of the photoelectron spectrum, without spin–orbit coupling, though beyond about 20 eV a real band often breaks up into satellites. Levels that DFT puts deeper than 40 eV only keep DFT's energies, and are marked so. A level's make-up is Löwdin's, in the free atoms' orbitals.", "dipole_and_polarisability": "ωB97M-V without its VV10 term, in PySCF, with all electrons in x2c-TZVPPall and diffuse functions. The polarisability is the electronic part alone, from the dipole in small static fields."}, "checks_against_measurements": ["On 13 measured peak cross sections of main-group molecules (etchants, CO2 and halides of Si, Ga, Ge and Sn), BEB on Hartree–Fock's levels is off by a mean of 1.54 Å² (20.6%), and it misses the limits that were set beforehand (20% in values, 50% in their differences, and 85% of those with the right sign). Its mean signed error is -9.8%, and its largest is 3.71 Å². Its differences between related molecules are 38% off, and 10 of the 11 that are clearly not zero have the right sign. On those 13, BEB on G₀W₀'s levels is off by 22.7%, and misses the limits too. On 7 more (alcohols, oxides of nitrogen and C2H2), which are too few to judge, the two are off by 12.5% and 20.6%, or 16.1% and 19.5% with a rough value for SiMe4.", "The rates, and the cross sections away from the peak, aren't checked.", "On 240 measured photoelectron bands up to 20 eV, of 50 small closed-shell molecules with no metal (matched in order), G₀W₀ is off by a mean of 0.24 eV (1.6%) and at most 1.0 eV, which passes the limit of 3% that was set beforehand. On 58 measured first bands of closed shells, many with heavy atoms, G₀W₀ is off by a mean of 0.15 eV (1.3%) and at most 0.5 eV, which passes the limit of 3% that was set beforehand. Radicals' aren't checked.", "On 16 measured polarisabilities (of hydrides, halides, three metallocenes and OsO4), ωB97M-V is off by a mean of 0.31 Å³ (3.6%), which passes the limit of 6% that was set beforehand, as do its trends. It had no case like this one, so this counts as unchecked."], "vertical_ionisation_energy_eV": {"ωB97M-V": 9.5, "PBE0-D3(BJ)": 9.12, "r²SCAN-D4": 8.94, "B2GP-PLYP-D3(BJ)": 9.4, "CCSD(T)": 9.57}, "Hartree–Fock_orbitals_[binding_eV,kinetic_eV,electrons]": [[10.1, 20.0, 2, "moved to the ionisation energy"], [10.5, 19.7, 4], [11.2, 18.8, 4], [11.6, 20.3, 2], [13.2, 27.5, 2], [13.5, 20.0, 2], [15.0, 39.2, 2], [15.8, 32.7, 2], [16.2, 32.8, 2], [16.8, 28.3, 2], [17.3, 27.4, 2], [19.5, 44.2, 2], [20.2, 40.3, 2], [21.3, 40.9, 2], [26.3, 41.1, 2], [27.3, 18.8, 2], [27.5, 14.0, 2], [28.3, 35.9, 2], [28.9, 15.1, 2], [40.5, 68.7, 2], [210.8, 297.1, 2], [308.4, 436.0, 4], [563.0, 794.4, 2]], "BEB_cross_section_Å²": {"10 eV": 0.0952, "12 eV": 1.2, "15 eV": 3.98, "20 eV": 8.61, "30 eV": 14.9, "50 eV": 19.7, "70 eV": 20.5, "100 eV": 19.5, "200 eV": 15.1, "500 eV": 8.65, "1000 eV": 5.19}, "its_peak": {"eV": 68, "Å²": 20.5}, "BEB_rate_coefficient_for_Maxwellian_electrons_m³_per_s": {"kT = 2 eV": {"value": 6.4e-16, "with_the_methods'_highest_and_lowest_ionisation_energies": [6.3e-16, 7.4e-16]}, "kT = 3 eV": {"value": 5.1e-15, "with_the_methods'_highest_and_lowest_ionisation_energies": [5e-15, 5.5e-15]}, "kT = 5 eV": {"value": 3.1e-14, "with_the_methods'_highest_and_lowest_ionisation_energies": [3.1e-14, 3.3e-14]}, "kT = 10 eV": {"value": 1.5e-13, "with_the_methods'_highest_and_lowest_ionisation_energies": [1.5e-13, 1.6e-13]}}, "on_G₀W₀'s_levels": {"G₀W₀_levels_[binding_eV,kinetic_eV,electrons,make-up]": [[9.6, 20.3, 2, "99% Br 4p"], [10.0, 19.9, 4, "98% Br 4p"], [10.6, 19.1, 4, "98% Br 4p"], [11.0, 21.5, 2, "88% Br 4p"], [12.3, 38.3, 2, "45% Br 4p, 30% O 2p"], [12.8, 20.6, 2, "70% Br 4p"], [13.7, 34.0, 2, "29% Br 4p, 23% O 2p"], [14.7, 33.4, 2, "30% Br 4p"], [15.2, 32.9, 2, "54% C 2p, 35% H 1s"], [16.0, 27.8, 4, "45% C 2p, 28% H 1s"], [18.1, 44.9, 2, "37% O 2p, 36% C 2p"], [18.2, 37.3, 2, "39% C 2p, 37% O 2p"], [19.4, 40.7, 2, "38% O 2p, 23% C 2p"], [23.3, 14.1, 2, "81% Br 4s"], [23.4, 42.8, 2, "33% C 2s, 31% H 1s"], [23.5, 23.1, 2, "61% Br 4s"], [24.6, 15.3, 2, "71% Br 4s"], [24.9, 33.6, 2, "31% C 2s, 21% Br 4s"], [34.6, 69.0, 2, "62% O 2s"], [190.0, 296.7, 2, "100% B 1s", "DFT's"], [282.2, 435.5, 4, "99% C 1s", "DFT's"], [526.5, 793.8, 2, "100% O 1s", "DFT's"]], "BEB_cross_section_Å²": {"10 eV": 0.0894, "12 eV": 1.72, "15 eV": 4.94, "20 eV": 10.2, "30 eV": 17.2, "50 eV": 22.2, "70 eV": 22.8, "100 eV": 21.6, "200 eV": 16.5, "500 eV": 9.44, "1000 eV": 5.65}, "its_peak": {"eV": 66, "Å²": 22.9}, "BEB_rate_coefficient_for_Maxwellian_electrons_m³_per_s": {"kT = 2 eV": 8.3e-16, "kT = 3 eV": 6.3e-15, "kT = 5 eV": 3.8e-14, "kT = 10 eV": 1.8e-13}, "agreement": "Its first level, at 9.58 eV, is within 1% of ωB97M-V's vertical ionisation energy without its spin–orbit shift. Its peak is 12% above that on Hartree–Fock's levels, and its rate at kT = 3 eV is 25% above theirs."}, "in_ωB97M-V": {"dipole_moment_D": 6.17, "mean_polarisability_Å³": 16.2}, "atoms_in_ωB97X-D3(BJ)_Å": "B 0.000 0.000 0.000; Br -0.998 -0.160 -1.701; Br 0.814 -1.733 0.499; Br -1.099 0.783 1.464; C 0.851 2.324 -0.809; O 1.200 1.026 -0.249; C 2.166 1.179 0.830; H 0.343 2.920 -0.038; H 1.787 2.795 -1.133; H 0.189 2.143 -1.659; H 1.704 1.755 1.644; H 2.435 0.175 1.169; H 3.036 1.698 0.410", "run_times": ["ωB97X-D3(BJ) relaxations of a neutral species, with its vibrations, and its single points in four functionals and with spin–orbit coupling, and its ions at that structure, its Hartree–Fock orbitals and its dipole in small fields, in PySCF (13 atoms): 819 s on 8 vCPUs (AMD EPYC).", "ωB97X-D3(BJ) single points of a neutral and its cation, with the neutral's Hartree–Fock orbitals and G0W0 levels, in PySCF (13 atoms): 220 s on 8 vCPUs (AMD EPYC)."]}